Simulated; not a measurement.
{"formula": "IrPdAl2", "space_group": "P4/mmm", "property": "optical response and colour of a metal", "method": {"name": "r²SCAN", "program": "dft", "known_error": "In our tests on 21 metals, its reflectance near 633 nm missed the measured one by 4 percentage points in the median, but by 19 to 28 in copper, TiN and AuAl₂, and in an earlier test by 38 in VN."}, "notes": ["The spectrum is that of independent particles, without local fields or spin–orbit coupling. The free electrons' damping isn't calculated, but taken as 0.1 eV. The transitions between bands are smeared by 0.1 eV, and their lifetimes, which would smooth peaks and dips, are left out.", "A reflectance is a flat surface's at normal incidence, and the colour is that of its mirror reflection in daylight. They and ε are means over polarisations. The film is free-standing and has that mean ε, and the sunlight is AM1.5G. The sphere is far smaller than the wavelength, and a value for a range is a mean over photon energy. The dip is the lowest clear local minimum from 390 to 750 nm, and its place is only rough.", "The lowest plasmon is taken as the first energy at which ε₁ rises through zero with an ε₂ under 2, or under 5 if that zero is sharp. The strongest peak of energy loss can lie far higher. Over 8 eV ε₁ often grazes zero, so the plasmon can be many eV wide, and another zero could have counted. Its energy hasn't been tested against measurement."], "values": {"unscreened_plasma_energy_of_free_electrons_eV": 6.19, "least_unscreened_plasma_energy_over_polarisations_eV": 5.46, "polarisation_of_plasmon_and_onset": "along c", "lowest_plasmon_eV": 20.42, "interband_onset_eV": null, "reflectance_percent": {"450 nm": 36, "550 nm": 51, "633 nm": 52, "650 nm": 50}, "permittivity_at_633_nm": {"ε1": -1.1, "ε2": 13}, "dip_in_reflectance": {"wavelength_nm": 440, "reflectance_percent": 36}, "interband_ε2": {"0.5 eV": 36, "0.75 eV": 26, "1 eV": 11, "1.25 eV": 10, "1.5 eV": 10, "2 eV": 13, "3 eV": 9.7, "5 eV": 6.3}, "plasmonic_quality_−ε1/ε2_at_633_nm": 0.09, "colour_CIELAB": {"L*": 76, "a*": -1, "b*": 15, "C*": 15}, "sunlight_absorbed_by_an_opaque_piece_percent": 42, "daylight_through_a_10_nm_film_percent": 39, "width_of_hyperbolic_range_eV": 0.0, "absorption_of_a_small_sphere_in_water_um2_per_um3": {"400 to 700 nm": 20, "700 to 1350 nm": 8.8}, "mean_interband_ε2_from_800_to_2500_nm": 18}, "structure": {"cell": {"a": 2.913, "c": 6.537}, "sites": [["Ir", "1a", 0, 0, 0], ["Pd", "1b", 0, 0, 0.5], ["Al", "2h", 0.5, 0.5, 0.2416]], "relaxed_in": "r²SCAN", "starting_structure": "a calculated one from the Alexandria database"}, "ground_state": {"method": "r²SCAN", "program": "dft", "energy_above_hull_meV_per_atom": 21, "magnetic_order": "none"}, "notes_on_the_results": {"notes": ["The free electrons' plasma energy is 6.19 eV (5.5 across c and 7.4 along c). The plasmon is given for light polarised along c, where the crystal conducts best. That polarisation's ε₁ first rises through zero at 2.74 eV, but with an ε₂ of 6.5 that is too damped to count as a plasmon. The lowest zero that is sharp, or has little loss, is the plasmon at 20.42 eV.", "Up to 8 eV, the mean ε₂ of the transitions between bands has local peaks of 39 at 0.6 eV and 13 at 2.0 eV. For light polarised along c, the ε₂ of the transitions between bands is already over 1 at 0.3 eV, the lowest energy that is looked at, so no onset is given. A clear window, in which it stays under 1 just above the plasmon, is looked for only where the plasmon lies under 5 eV.", "At 633 nm, by axis, ε is 5.5 + 13i across c and −14 + 14i along c. Depending on the polarisation, it reflects 42% across c and 73% along c, a contrast of 31 points.", "Between 0.5 and 5 eV, a small sphere of it in water absorbs with its most prominent peak at 4.62 eV, where its cross-section for each volume is 51 μm² per μm³ and ε is 0.26 + 6.3i for the polarisation that absorbs most. The sphere's plasmon needs ε₁ near −3.5 and a small ε₂.", "From 1.53 eV to 2.73 eV, ε₁ is negative for one polarisation and positive for another, and that is the widest of several such stretches. But to count as hyperbolic it has to be larger in size than ε₂ in both, and no such range is 0.05 eV wide. Within that stretch it comes nearest at 1.84 eV, where ε is 5.7 + 11i across c and −13 + 16i along c."]}, "run_times": {"this_property": ["r²SCAN single point with independent-particle optics (4 atoms, 1,024 k-points, 49 bands, k·p interpolation between the k-points): 38 s on 4 vCPUs (AMD EPYC)."]}}